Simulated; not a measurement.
{"subject": "A step of wet etching: the Si–Si bond of Si(SiH₃)(PH₂)(OH)–SiH₃, attacked in water by HF₂⁻, with 3 further water molecules", "context": "The cluster is a free molecule that stands for one site of silicon with phosphorus, with no lattice to hold it. The etchant is met in buffered and dilute HF. Clusters and etchants are crossed systematically, so this needn't be a workable etch, and one step's rate isn't a film's etch rate.", "cluster_smiles": "O[Si:1]([SiH3])(P)[SiH3:2]", "etchant_smiles": "[F-:3].F", "numbered_atoms": "1 is the centre, 2 leaves it, and 3 or an atom like it attacks. Protons on N, O, S and halogens are free to move, so the names are of the starting forms.", "total_charge": -1, "method": {"search": "A learned potential (OrbMol-v2), with a correction for the solvent that we fitted to DFT, searched at random for the complexes, intermediates and saddles, with protons passing directly or by way of the other molecules. It kept only paths on which the named etchant breaks the named bond, though a water may bind the centre too, and which leave the cluster's other bonds whole. So an attack by another of the molecules, on another bond or on a capping group may be faster. Most of that search ran on a quicker network that we taught to copy the potential, which then refined the lowest. All structures are closed shells, so no path by way of radicals, or of the solid's own electrons and holes, was searched.", "structures_and_vibrations": "B3LYP-D4 in PySCF, in a C-PCM continuum of water with SMD's radii (but at least 2 Å for metals), then converged the lowest candidates, followed each saddle downhill to both its ends by relaxations in short steps, and gave the vibrations, by differences of its forces. Its basis is def2-SVP on H to F, and def2-TZVP on heavier atoms without the main groups' f functions, with diffuse functions on N, chalcogens and halogens. Every structure, vibration and energy here is from DFT or beyond. ", "energies": "Final energies are single points by PySCF, in the def2-TZVPD basis with density fitting, in SMD's continuum of water at 25 °C, with SMD18's radii for Br and I and at least 2 Å for each metal. Elements past Kr have def2's scalar-relativistic core potentials, and there is no other relativity, no spin–orbit coupling and no counterpoise correction. The second continuum is C-PCM, with 1.2 times the van der Waals radii (1.32 Å for H, and at least 2.4 Å for metals) and no surface tensions. The values in a vacuum are on the same structures. There most ions with two or more negative charges don't bind their last electrons, which only the basis holds in. CCSD(T) is a composite estimate of its basis limit in a vacuum, with ωB97M-V's solvation energy added: Hartree–Fock in quadruple zeta, MP2's correlation extrapolated from triple and quadruple zeta (both by PySCF), and Psi4's DLPNO-CCSD(T) less its local MP2 in triple zeta, with its normal cut-offs, but for a tight one on pairs and looser ones on triples. The bases are jun-cc-pV(n+d)Z for H, B to F and Al to Cl, cc-pwCVnZ for the d block, and aug-cc-pwCVnZ less its highest diffuse shell for the heavier p block, with core potentials from Cu on. The d block's outer cores and the heavier p block's d shells are correlated, and other cores are frozen. On 14 small reactions of ours, the local approximation was 0.014 eV (0.6% of their mean size) from canonical CCSD(T) on average, and at most 0.04 eV (3%), and bound every complex a little too weakly.", "charges_and_bond_orders": "Charges, Wiberg's bond orders (both in intrinsic atomic orbitals) and frontier levels are ωB97M-V's in SMD. Atoms are numbered by their lines in that point's own structure, and angles are in degrees.", "free_energies": "A free energy adds to each method's energy the zero-point and thermal terms of a rigid rotor and harmonic oscillator, with Grimme's free-rotor entropy for soft modes, at 1 mol/L. Each state is the lowest arrangement that was found for it, with no symmetry number or entropy of conformers, so values are for one bond. Changes of conformer and of hydrogen bonds, the moves of protons away from an intermediate's centre or within the reactants' and products' complexes, and a metal's uptake of water are all taken to be fast.", "barriers_and_rates": "The barrier is the largest rise in free energy along the path, from the separate reactants, their complex, or any intermediate that is reached before that rise's top. B3LYP-D4, with estimated thermal terms, judges which minima off the path are so reached. But where such a minimum seemed deep enough to raise the barrier, and its way in lay within about 30 kJ/mol of that top, ωB97M-V at 25 °C settles it for all methods. Every method's barrier is along the path that is lowest by ωB97M-V, which needn't be its own lowest. Rates are Eyring's, with no tunnelling or recrossing. The continuum is that of pure water at 25 °C at every temperature, which is a rough stand-in for a hot or concentrated bath, and its own entropy is counted in the energy. Bringing molecules together costs a gas's entropy here, so a barrier from the separate reactants probably grows too fast with temperature, by roughly 15 kJ/mol in 100 K, and these rates give no reliable activation energy."}, "known_errors": "These calculations missed their check against measurements, in every method. On 31 measured rates of molecules in water, ωB97M-V's barriers are 13 kJ/mol (17%) off on average, which is over a hundredfold in rate. It orders 49 of 53 clearly different pairs of molecules' rates rightly, but its differences are about as far off as the measured ones are large. Against 19 etch rates of Si, Ge and their compounds, each taken as one site's barrier, it's 27 kJ/mol (30%) off, and orders only 16 of 21 clear pairs rightly, so it doesn't predict selectivities. Its 22 activation energies are 30 kJ/mol (51%) too low on average. No molecule tested an oxidation, fluoride's attack on Si, or any bond of Si or Ge but Si–O, and nothing tested HfO₂, ZrO₂, a low-k film or any III–V compound but AlN. For Si–Si and Si–H bonds, ωB97M-V's barriers are 4 kJ/mol (5%) off on average against five etch rates of silicon, in baths with no oxidant. In our own tests, three new searches in place of the one, with an earlier and less thorough way of following them up, moved 102 barriers by 4 kJ/mol (6%) on average, 13 of them by over 10, and by at most 26. Converging and vibrating the structures again in a triple-zeta basis on every atom moved 21 smaller cases' barriers by 1.2 kJ/mol (1.4%) on average, and by at most 4. The forces leave out the grid's response. Adding it, on a finer grid, moved 34 structures' free energies by 0.3 kJ/mol on average (0.4% of a typical barrier), and by at most 3.", "separate_reactants": {"about": "The zero of every level is the cluster alone at 1 mol/L, and the etchant together with its waters at 1 mol/L, each in the continuum. The etchant's waters are arranged as in a further search, for forms with fewer hydrogen bonds, whose softer vibrations lower the free energy. ", "cluster": {"centre": "Si2", "centre's_charge": 0.65, "centre's_neighbours": [{"atoms": "Si2–Si4", "group": "SiH₃, which leaves", "length_ang": 2.347, "bond_order": 0.97, "charge": 0.38}, {"atoms": "Si2–O1", "group": "OH", "length_ang": 1.676, "bond_order": 0.74, "charge": -0.9, "hydrogen_bonds_accepted": 0, "angle_from_the_leaving_atom": 105}, {"atoms": "Si2–Si3", "group": "SiH₃", "length_ang": 2.354, "bond_order": 0.95, "charge": 0.35, "angle_from_the_leaving_atom": 111}, {"atoms": "Si2–P5", "group": "PH₂", "length_ang": 2.27, "bond_order": 0.98, "charge": -0.15, "angle_from_the_leaving_atom": 108}], "highest_filled_eV": -9.195, "lowest_empty_eV": 0.845}, "etchant_with_its_waters": {"molecules": "HF₂⁻ + 3 H₂O", "highest_filled_eV": -11.33, "imaginary_modes_counted_as_real_per_cm": ["52i"]}}, "mechanism": "associative: the centre takes a new group, and the bond breaks afterwards", "lowest_path_found": [{"point": "the reactants' complex", "molecules": "Si₃H₉PO + HF₂⁻ + 3 H₂O", "free_energy_at_25_C_kJ_per_mol": {"ωB97M-V": 30.0, "PBE0-D3(BJ)": 24.9, "r²SCAN-D4": 20.8, "LC-ωPBE-D3(BJ)": 32.1, "CCSD(T)": 33.5, "ωB97M-V in C-PCM": 27.6}, "energy_without_thermal_terms_by_ωB97M-V_kJ_per_mol": -39.0, "centre": "Si2", "centre's_charge": 0.64, "centre's_neighbours": [{"atoms": "Si2–Si5", "group": "SiH₃, which leaves", "length_ang": 2.346, "bond_order": 0.97, "charge": 0.38}, {"atoms": "Si2–O1", "group": "OH", "length_ang": 1.668, "bond_order": 0.74, "charge": -0.87, "hydrogen_bonds_accepted": 2, "angle_from_the_leaving_atom": 106}, {"atoms": "Si2–Si3", "group": "SiH₃", "length_ang": 2.353, "bond_order": 0.95, "charge": 0.36, "angle_from_the_leaving_atom": 111}, {"atoms": "Si2–P4", "group": "PH₂", "length_ang": 2.27, "bond_order": 0.98, "charge": -0.15, "angle_from_the_leaving_atom": 108}]}, {"point": "saddle 1", "what": "Between the two ends of its descents, Si2–F6 forms, H20 moves from O8 to F7 and H22 moves from F6 to O8.", "unstable_mode_per_cm": "104i", "that_mode_mostly_changes": ["Si2–F6"], "free_energy_at_25_C_kJ_per_mol": {"ωB97M-V": 59.4, "PBE0-D3(BJ)": 61.7, "r²SCAN-D4": 50.0, "LC-ωPBE-D3(BJ)": 66.9, "CCSD(T)": 73.5, "ωB97M-V in C-PCM": 54.0}, "energy_without_thermal_terms_by_ωB97M-V_kJ_per_mol": -18.4, "centre": "Si2", "centre's_charge": 0.77, "centre's_neighbours": [{"atoms": "Si2–Si5", "group": "SiH₃, which leaves", "length_ang": 2.352, "bond_order": 0.93, "charge": 0.34}, {"atoms": "Si2–O1", "group": "OH", "length_ang": 1.687, "bond_order": 0.71, "charge": -0.89, "hydrogen_bonds_accepted": 1, "angle_from_the_leaving_atom": 120}, {"atoms": "Si2–Si3", "group": "SiH₃", "length_ang": 2.343, "bond_order": 0.94, "charge": 0.36, "angle_from_the_leaving_atom": 117}, {"atoms": "Si2–P4", "group": "PH₂", "length_ang": 2.344, "bond_order": 0.81, "charge": -0.28, "angle_from_the_leaving_atom": 98}, {"atoms": "Si2–F6", "group": "F", "length_ang": 2.131, "bond_order": 0.21, "charge": -0.68, "hydrogen_bonds_accepted": 1, "angle_from_the_leaving_atom": 79}], "other_changing_bonds": [{"atoms": "F6–H22", "length_ang": 1.508, "bond_order": 0.16}, {"atoms": "F7–H20", "length_ang": 1.12, "bond_order": 0.43}, {"atoms": "O8–H20", "length_ang": 1.231, "bond_order": 0.4}]}, {"point": "intermediate 1", "what": "an adduct", "molecules": "Si₃H₉POF⁻ + HF + 3 H₂O", "free_energy_at_25_C_kJ_per_mol": {"ωB97M-V": 46.0, "PBE0-D3(BJ)": 47.9, "r²SCAN-D4": 39.1, "LC-ωPBE-D3(BJ)": 56.6, "CCSD(T)": 52.8, "ωB97M-V in C-PCM": 41.8}, "energy_without_thermal_terms_by_ωB97M-V_kJ_per_mol": -31.9, "centre": "Si2", "centre's_charge": 0.85, "centre's_neighbours": [{"atoms": "Si2–Si5", "group": "SiH₃, which leaves", "length_ang": 2.358, "bond_order": 0.92, "charge": 0.33}, {"atoms": "Si2–O1", "group": "OH", "length_ang": 1.722, "bond_order": 0.65, "charge": -0.83, "hydrogen_bonds_accepted": 2, "angle_from_the_leaving_atom": 121}, {"atoms": "Si2–Si3", "group": "SiH₃", "length_ang": 2.352, "bond_order": 0.93, "charge": 0.32, "angle_from_the_leaving_atom": 120}, {"atoms": "Si2–P4", "group": "PH₂", "length_ang": 2.432, "bond_order": 0.72, "charge": -0.35, "angle_from_the_leaving_atom": 92}, {"atoms": "Si2–F6", "group": "F", "length_ang": 1.818, "bond_order": 0.36, "charge": -0.64, "hydrogen_bonds_accepted": 1, "angle_from_the_leaving_atom": 86}]}, {"point": "saddle 2", "what": "Between the two ends of its descents, Si2–Si5 breaks, H11 moves from O1 to Si5, H20 moves from O9 to O1 and H23 moves from F7 to O9.", "unstable_mode_per_cm": "72i", "that_mode_mostly_changes": ["Si2–Si5", "Si5–H11"], "free_energy_at_25_C_kJ_per_mol": {"ωB97M-V": 82.0, "PBE0-D3(BJ)": 87.0, "r²SCAN-D4": 79.7, "LC-ωPBE-D3(BJ)": 106.6, "CCSD(T)": 93.4, "ωB97M-V in C-PCM": 77.6}, "energy_without_thermal_terms_by_ωB97M-V_kJ_per_mol": 10.5, "centre": "Si2", "centre's_charge": 1.21, "centre's_neighbours": [{"atoms": "Si2–Si5", "group": "SiH₃, which leaves", "length_ang": 3.571, "bond_order": 0.1, "charge": -0.28}, {"atoms": "Si2–O1", "group": "OH", "length_ang": 1.663, "bond_order": 0.71, "charge": -0.89, "hydrogen_bonds_accepted": 1, "angle_from_the_leaving_atom": 68}, {"atoms": "Si2–Si3", "group": "SiH₃", "length_ang": 2.346, "bond_order": 0.92, "charge": 0.31, "angle_from_the_leaving_atom": 74}, {"atoms": "Si2–P4", "group": "PH₂", "length_ang": 2.261, "bond_order": 0.93, "charge": -0.16, "angle_from_the_leaving_atom": 88}, {"atoms": "Si2–F6", "group": "F", "length_ang": 1.65, "bond_order": 0.58, "charge": -0.58, "hydrogen_bonds_accepted": 1, "angle_from_the_leaving_atom": 167}], "other_changing_bonds": [{"atoms": "Si5–H11", "length_ang": 2.398, "bond_order": 0.12}, {"atoms": "F7–H23", "length_ang": 1.045, "bond_order": 0.51}, {"atoms": "O9–H23", "length_ang": 1.351, "bond_order": 0.31}]}, {"point": "the products' complex", "molecules": "Si₂H₆POF₂⁻ + SiH₄ + 3 H₂O", "free_energy_at_25_C_kJ_per_mol": {"ωB97M-V": -91.9, "PBE0-D3(BJ)": -58.4, "r²SCAN-D4": -80.1, "LC-ωPBE-D3(BJ)": -69.0, "CCSD(T)": -79.7, "ωB97M-V in C-PCM": -93.2}, "energy_without_thermal_terms_by_ωB97M-V_kJ_per_mol": -163.5, "centre": "Si2", "centre's_charge": 1.3, "centre's_neighbours": [{"atoms": "Si2–Si5", "group": "SiH₄, which leaves", "length_ang": 4.239, "bond_order": 0, "charge": 0.57}, {"atoms": "Si2–O1", "group": "OH", "length_ang": 1.694, "bond_order": 0.68, "charge": -0.86, "hydrogen_bonds_accepted": 1}, {"atoms": "Si2–Si3", "group": "SiH₃", "length_ang": 2.354, "bond_order": 0.89, "charge": 0.28}, {"atoms": "Si2–P4", "group": "PH₂", "length_ang": 2.284, "bond_order": 0.88, "charge": -0.22}, {"atoms": "Si2–F6", "group": "F", "length_ang": 1.76, "bond_order": 0.44, "charge": -0.67, "hydrogen_bonds_accepted": 0}, {"atoms": "Si2–F7", "group": "F", "length_ang": 1.771, "bond_order": 0.42, "charge": -0.64, "hydrogen_bonds_accepted": 1}]}], "barrier": {"at_25_C_kJ_per_mol": {"ωB97M-V": 82.0, "PBE0-D3(BJ)": 87.0, "r²SCAN-D4": 79.7, "LC-ωPBE-D3(BJ)": 106.6, "CCSD(T)": 93.4, "ωB97M-V in C-PCM": 77.6}, "range_over_the_methods_kJ_per_mol": 29.0, "that_range_as_percent_of_ωB97M-V's_barrier": 35, "by_ωB97M-V_it_runs": "from the separate reactants to saddle 2", "its_parts_by_ωB97M-V_kJ_per_mol": {"energy_in_a_vacuum": -66.6, "the_continuum": 77.1, "zero_point_energy": 8.6, "thermal_enthalpy": -5.7, "minus_T_times_entropy": 68.7}, "the_same_rise_by_the_structures'_B3LYP-D4_kJ_per_mol": 104.3}, "rates": [{"celsius": 25, "barrier_by_ωB97M-V_kJ_per_mol": 82.0, "log10_of_the_rate_per_second_with_1_mol_per_L_of_etchant": {"ωB97M-V": -1.6, "PBE0-D3(BJ)": -2.4, "r²SCAN-D4": -1.2, "LC-ωPBE-D3(BJ)": -5.9, "CCSD(T)": -3.6, "ωB97M-V in C-PCM": -0.8}, "log10_of_the_dilute_rate_constant_from_the_separate_reactants_by_ωB97M-V_L_per_mol_s": -1.6}, {"celsius": 80, "barrier_by_ωB97M-V_kJ_per_mol": 94.1, "log10_of_the_rate_per_second_with_1_mol_per_L_of_etchant": {"ωB97M-V": -1.0, "PBE0-D3(BJ)": -1.8, "r²SCAN-D4": -0.7, "LC-ωPBE-D3(BJ)": -4.7, "CCSD(T)": -2.7, "ωB97M-V in C-PCM": -0.4}}], "another_path": {"mechanism": "associative: the centre takes a new group, and the bond breaks afterwards", "points": ["the reactants' complex", "saddle 1", "intermediate 1", {"point": "saddle 3", "what": "Between the two ends of its descents, Si2–Si5 breaks.", "unstable_mode_per_cm": "74i", "that_mode_mostly_changes": ["Si2–Si5"], "free_energy_at_25_C_kJ_per_mol": {"ωB97M-V": 82.7, "PBE0-D3(BJ)": 84.5, "r²SCAN-D4": 79.8, "LC-ωPBE-D3(BJ)": 105.7, "CCSD(T)": 93.9, "ωB97M-V in C-PCM": 76.3}, "energy_without_thermal_terms_by_ωB97M-V_kJ_per_mol": 8.9, "centre": "Si2", "centre's_charge": 1.23, "centre's_neighbours": [{"atoms": "Si2–Si5", "group": "SiH₃, which leaves", "length_ang": 3.562, "bond_order": 0.1, "charge": -0.27}, {"atoms": "Si2–O1", "group": "OH", "length_ang": 1.662, "bond_order": 0.71, "charge": -0.89, "hydrogen_bonds_accepted": 1, "angle_from_the_leaving_atom": 68}, {"atoms": "Si2–Si3", "group": "SiH₃", "length_ang": 2.349, "bond_order": 0.92, "charge": 0.33, "angle_from_the_leaving_atom": 79}, {"atoms": "Si2–P4", "group": "PH₂", "length_ang": 2.266, "bond_order": 0.91, "charge": -0.17, "angle_from_the_leaving_atom": 81}, {"atoms": "Si2–F6", "group": "F", "length_ang": 1.64, "bond_order": 0.6, "charge": -0.59, "hydrogen_bonds_accepted": 0, "angle_from_the_leaving_atom": 169}]}, {"point": "intermediate 2", "what": "an intermediate with the bond broken and a new group on the centre", "molecules": "Si₂H₆POF + SiH₃⁻ + HF + 3 H₂O", "free_energy_at_25_C_kJ_per_mol": {"ωB97M-V": 72.6, "PBE0-D3(BJ)": 73.0, "r²SCAN-D4": 62.5, "LC-ωPBE-D3(BJ)": 95.7, "CCSD(T)": 83.3, "ωB97M-V in C-PCM": 67.0}, "energy_without_thermal_terms_by_ωB97M-V_kJ_per_mol": 7.5, "centre": "Si2", "centre's_charge": 1.25, "centre's_neighbours": [{"atoms": "Si2–Si5", "group": "SiH₃, which leaves", "length_ang": 4.158, "bond_order": 0, "charge": -0.2}, {"atoms": "Si2–O1", "group": "OH", "length_ang": 1.635, "bond_order": 0.78, "charge": -0.92, "hydrogen_bonds_accepted": 1, "angle_from_the_leaving_atom": 43}, {"atoms": "Si2–Si3", "group": "SiH₃", "length_ang": 2.348, "bond_order": 0.91, "charge": 0.33, "angle_from_the_leaving_atom": 111}, {"atoms": "Si2–P4", "group": "PH₂", "length_ang": 2.263, "bond_order": 0.91, "charge": -0.18, "angle_from_the_leaving_atom": 74}, {"atoms": "Si2–F6", "group": "F", "length_ang": 1.636, "bond_order": 0.6, "charge": -0.59, "hydrogen_bonds_accepted": 0, "angle_from_the_leaving_atom": 138}]}, {"point": "saddle 4", "what": "Between the two ends of its descents, H11 moves from O1 to Si5.", "unstable_mode_per_cm": "732i", "that_mode_mostly_changes": ["Si5–H11", "O1–H11"], "free_energy_at_25_C_kJ_per_mol": {"ωB97M-V": 70.2, "PBE0-D3(BJ)": 70.5, "r²SCAN-D4": 56.3, "LC-ωPBE-D3(BJ)": 93.2, "CCSD(T)": 80.3, "ωB97M-V in C-PCM": 65.4}, "energy_without_thermal_terms_by_ωB97M-V_kJ_per_mol": 9.6, "note": "By ωB97M-V, with the thermal terms, it lies under a neighbouring minimum, and so is no barrier from that side.", "centre": "Si2", "centre's_charge": 1.22, "centre's_neighbours": [{"atoms": "Si2–Si5", "group": "SiH₃, which leaves", "length_ang": 4.087, "bond_order": 0, "charge": -0.08}, {"atoms": "Si2–O1", "group": "OH", "length_ang": 1.62, "bond_order": 0.86, "charge": -0.94, "hydrogen_bonds_accepted": 1, "angle_from_the_leaving_atom": 42}, {"atoms": "Si2–Si3", "group": "SiH₃", "length_ang": 2.353, "bond_order": 0.91, "charge": 0.31, "angle_from_the_leaving_atom": 72}, {"atoms": "Si2–P4", "group": "PH₂", "length_ang": 2.258, "bond_order": 0.93, "charge": -0.17, "angle_from_the_leaving_atom": 140}, {"atoms": "Si2–F6", "group": "F", "length_ang": 1.656, "bond_order": 0.56, "charge": -0.59, "hydrogen_bonds_accepted": 1, "angle_from_the_leaving_atom": 112}], "other_changing_bonds": [{"atoms": "O1–H11", "length_ang": 1.152, "bond_order": 0.47}, {"atoms": "Si5–H11", "length_ang": 1.935, "bond_order": 0.44}], "other_imaginary_modes_counted_as_real_per_cm": ["16i"]}, "the products' complex"], "barrier_at_25_C_kJ_per_mol": {"ωB97M-V": 82.7, "PBE0-D3(BJ)": 84.5, "r²SCAN-D4": 79.8, "LC-ωPBE-D3(BJ)": 105.7, "CCSD(T)": 93.9, "ωB97M-V in C-PCM": 76.3}}, "net_reaction": {"about": "That bond's reaction with the neutral reagent, between separate molecules in the continuum with no explicit water, each at 1 mol/L but for water, which is pure. Against eight measured equilibria, ωB97M-V's net reactions are 28 kJ/mol (109%) too favourable for the four in which HF replaces a borate's OH, and 6 (47%) off on average for the rest. Against the NBS tables (Wagman et al., J. Phys. Chem. Ref. Data 11, Suppl. 2, 1982), ωB97M-V in SMD hydrates a lone HF 14 kJ/mol (43%) too weakly, and a water 4 kJ/mol (16%) too strongly, which by itself makes the side with HF too high.", "smiles": "F + O[Si]([SiH3])([SiH3])P >> O[Si](F)([SiH3])P + [SiH4]", "free_energy_at_25_C_kJ_per_mol": {"ωB97M-V": -142.2, "PBE0-D3(BJ)": -117.3, "r²SCAN-D4": -135.9, "LC-ωPBE-D3(BJ)": -125.3, "CCSD(T)": -134.9, "ωB97M-V in C-PCM": -143.5}, "energy_without_thermal_terms_by_ωB97M-V_kJ_per_mol": -134.9}, "other_saddles_or_held_points": {"about": "These are the structures' own B3LYP-D4 energies, with no thermal terms, above the reactants' complex. None is on the paths above.", "list": [{"between": ["the reactants' complex", "an adduct"], "is_a_saddle": false, "energy_kJ_per_mol": 71.1, "changing_bonds_ang": ["Si–F 3.68"]}, {"between": ["an adduct", "a side reaction's product"], "is_a_saddle": true, "energy_kJ_per_mol": 76.9, "changing_bonds_ang": ["O–Si 1.90", "Si–F 2.49"]}, {"between": ["the products' complex", "a side reaction's product"], "is_a_saddle": true, "energy_kJ_per_mol": 105.5, "changing_bonds_ang": ["O–Si 2.09", "Si–Si 3.29"]}, {"between": ["the products' complex", "an adduct"], "is_a_saddle": true, "energy_kJ_per_mol": 106.5, "changing_bonds_ang": ["Si–Si 3.33"]}]}, "starts_in_the_search": 8356, "series": ["Si(SiH₃)(OH)R–SiH₃, in which what changes is the group R on the centre", "Si(SiH₃)(PH₂)(OH)–SiH₃ with each etchant"], "structures_ang": {"the separate cluster": ["O -1.918 -0.019 -0.529", "Si -0.349 0.055 0.056", "Si 0.765 -1.997 -0.238", "Si 0.691 1.771 -1.161", "P -0.199 0.569 2.262", "H -2.526 -0.655 -0.119", "H 0.119 -3.067 0.571", "H 0.737 -2.408 -1.667", "H 2.183 -1.870 0.192", "H 0.612 1.499 -2.621", "H 0.041 3.081 -0.886", "H 2.121 1.854 -0.766", "H -1.158 1.617 2.219", "H -1.119 -0.430 2.685"], "the reactants' complex": ["O -0.057 -0.066 0.025", "Si -1.006 0.615 -1.167", "Si -1.180 2.939 -0.851", "P -3.122 -0.205 -1.239", "Si 0.054 0.101 -3.196", "F 1.340 -1.208 3.714", "F 2.781 -1.871 2.065", "O -0.705 0.075 2.573", "O 2.719 0.366 0.450", "O 1.003 -2.691 0.121", "H 0.573 -1.821 -0.012", "H 0.172 3.559 -0.793", "H -1.936 3.556 -1.974", "H -1.889 3.245 0.421", "H -2.733 -1.568 -1.119", "H -3.370 -0.020 0.149", "H 0.082 -1.370 -3.415", "H 1.453 0.605 -3.193", "H -0.679 0.737 -4.322", "H 2.047 -1.536 2.927", "H -1.514 -0.424 2.762", "H -0.348 0.002 0.985", "H 0.018 -0.413 3.039", "H 2.851 -0.413 1.029", "H 1.677 -2.500 0.807", "H 1.770 0.306 0.216"], "saddle 1": ["O 1.226 -0.312 -0.148", "Si 0.155 0.587 -1.091", "Si -0.995 -0.584 -2.764", "P 1.860 1.735 -2.218", "Si -0.934 2.459 -0.175", "F -1.373 -0.338 0.073", "F -0.631 -2.692 3.005", "O -0.968 -0.408 2.561", "O 1.541 0.610 2.422", "O 0.630 -2.871 0.622", "H 0.914 -1.203 0.156", "H -0.401 -0.421 -4.122", "H -2.413 -0.134 -2.863", "H -1.011 -2.046 -2.474", "H 2.226 0.728 -3.155", "H 1.001 2.424 -3.121", "H -2.366 2.503 -0.583", "H -0.895 2.446 1.314", "H -0.331 3.756 -0.606", "H -0.801 -1.600 2.823", "H -0.077 0.029 2.636", "H -1.176 -0.368 1.567", "H 1.558 0.364 1.464", "H 1.588 1.578 2.436", "H 0.204 -2.903 1.510", "H 1.471 -3.340 0.730"], "intermediate 1": ["O -0.098 -1.059 -0.357", "Si 0.860 0.317 -0.749", "Si 2.474 1.047 0.800", "P 2.568 -0.972 -1.905", "Si 0.398 1.592 -2.678", "F -0.437 1.293 0.070", "F -3.823 0.176 1.743", "O -0.230 -1.602 2.360", "O -2.892 -1.051 -0.646", "O -1.585 0.736 2.384", "H -1.919 -1.015 -0.523", "H 3.345 -0.077 1.252", "H 3.374 2.044 0.151", "H 1.920 1.692 2.025", "H 1.752 -1.583 -2.900", "H 2.624 -2.127 -1.073", "H -0.973 1.260 -3.167", "H 1.332 1.344 -3.813", "H 0.414 3.060 -2.416", "H 0.249 -1.872 -0.754", "H -1.158 1.046 1.546", "H -0.180 -1.512 1.379", "H -1.129 -0.131 2.550", "H -3.261 -0.641 0.158", "H -2.858 0.430 2.045", "H -0.767 -2.394 2.515"], "saddle 2": ["O 0.594 -1.281 -1.139", "Si -0.744 -1.378 -0.156", "Si -0.675 0.081 1.679", "P -1.391 -3.508 0.235", "Si 2.279 -2.136 1.586", "F -1.912 -0.819 -1.180", "F 1.732 2.740 -0.861", "O -1.662 1.837 -2.356", "O 0.950 1.117 -2.438", "O -0.867 3.580 -0.364", "H 1.366 -1.509 -0.541", "H -1.992 0.764 1.830", "H 0.368 1.121 1.493", "H -0.406 -0.678 2.925", "H -0.793 -3.581 1.518", "H -2.673 -3.121 0.719", "H 2.818 -1.079 2.542", "H 1.676 -3.068 2.628", "H 3.585 -2.896 1.370", "H 0.914 0.230 -2.002", "H -2.012 1.024 -1.953", "H -1.508 2.453 -1.599", "H 1.424 2.013 -1.545", "H -0.008 1.372 -2.538", "H -1.148 3.377 0.541", "H 0.085 3.344 -0.395"], "the products' complex": ["O -0.844 -1.169 0.629", "Si 0.754 -1.667 0.367", "Si 2.546 -0.229 0.881", "P 1.045 -3.761 -0.495", "Si -0.916 1.963 1.785", "F 0.836 -2.321 1.998", "F 0.604 -1.033 -1.280", "O 0.396 1.498 -2.187", "O -2.879 -0.698 -1.194", "O -2.315 1.912 -2.103", "H -2.508 2.545 -1.396", "H 3.807 -1.022 0.986", "H 2.802 0.842 -0.125", "H 2.367 0.443 2.200", "H 1.920 -3.429 -1.561", "H 2.067 -4.201 0.384", "H -0.947 3.330 2.365", "H -2.236 1.671 1.179", "H -0.625 0.992 2.865", "H 0.856 2.054 -1.540", "H 0.492 0.584 -1.837", "H -1.171 -1.393 1.512", "H -2.145 -0.872 -0.562", "H -2.720 0.220 -1.506", "H -1.328 1.835 -2.116", "H 0.142 1.908 0.751"], "saddle 3": ["O 0.439 -1.101 -1.318", "Si -0.420 -1.837 -0.101", "Si 0.786 -3.523 1.003", "P -1.527 -0.373 1.227", "Si 2.366 0.004 1.137", "F -1.623 -2.550 -0.957", "F -2.536 1.817 -2.540", "O 0.570 2.891 -0.601", "O -0.215 1.243 -2.591", "O -2.145 2.812 0.047", "H 1.242 -0.716 -0.862", "H -0.032 -4.768 1.067", "H 1.101 -3.105 2.390", "H 2.046 -3.831 0.278", "H -2.405 -1.352 1.766", "H -0.597 -0.424 2.295", "H 2.209 -0.328 2.613", "H 3.887 0.074 1.098", "H 2.116 1.510 1.268", "H -0.067 0.341 -2.217", "H -0.352 2.938 -0.252", "H 1.068 2.373 0.059", "H -1.530 1.536 -2.583", "H 0.178 1.854 -1.907", "H -2.140 1.968 0.537", "H -2.420 2.547 -0.855"], "intermediate 2": ["O 0.737 -1.037 -0.676", "Si -0.532 -1.746 0.072", "Si -0.074 -3.952 0.734", "P -1.331 -0.394 1.700", "Si 2.588 0.790 1.128", "F -1.725 -1.815 -1.046", "F -2.233 1.146 -2.619", "O 0.519 3.078 -0.925", "O 0.153 0.924 -2.527", "O -2.089 2.483 -0.162", "H 1.393 -0.443 -0.078", "H -1.286 -4.576 1.328", "H 1.000 -3.917 1.761", "H 0.384 -4.778 -0.415", "H -2.220 -1.360 2.246", "H -0.264 -0.662 2.597", "H 4.091 0.914 0.925", "H 2.265 2.285 1.104", "H 2.581 0.616 2.639", "H 0.375 0.163 -1.935", "H -0.389 2.956 -0.556", "H 1.119 2.799 -0.208", "H -1.200 1.016 -2.603", "H 0.404 1.728 -1.994", "H -1.979 1.778 0.502", "H -2.288 2.003 -0.992"], "saddle 4": ["O 0.744 0.938 -0.599", "Si 1.905 0.003 0.038", "Si 2.075 0.205 2.376", "P 3.817 0.300 -1.127", "Si -1.346 2.105 1.350", "F 1.531 -1.587 -0.233", "F -2.921 -2.470 -0.392", "O -3.129 -0.148 -0.993", "O -0.955 -0.025 -2.541", "O -0.553 -2.733 -1.870", "H -0.027 1.383 0.132", "H 3.267 -0.555 2.843", "H 2.253 1.632 2.748", "H 0.876 -0.333 3.070", "H 4.051 1.586 -0.567", "H 4.639 -0.388 -0.192", "H -1.728 3.568 1.253", "H -1.152 1.978 2.845", "H -2.736 1.490 1.238", "H -3.033 -1.469 -0.617", "H -2.341 -0.007 -1.597", "H -2.970 0.426 -0.218", "H -0.300 0.369 -1.916", "H -0.787 -0.992 -2.468", "H 0.171 -2.507 -1.260", "H -1.351 -2.768 -1.304"]}, "run_times": ["search by a learned potential (OrbMol-v2) plus a model of solvation (26 atoms): 500 s on 32 vCPUs (Intel Xeon).", "convergence of saddles, with the descents to their ends, by B3LYP-D4 in C-PCM water, in PySCF, 7 runs (26 atoms): 637 to 1,659 s each on 8 vCPUs (AMD EPYC).", "relaxation of the lowest candidates by B3LYP-D4 in C-PCM water, in PySCF, 5 runs (26 atoms): 61 to 742 s each on 8 vCPUs (AMD EPYC, Intel Xeon).", "vibrations by B3LYP-D4 in C-PCM water, in PySCF, 9 runs (14 to 26 atoms): 127 to 1,081 s each on 16 vCPUs (AMD EPYC, Intel Xeon).", "search by a learned potential (OrbMol-v2) plus a model of solvation, 3 runs (11 to 14 atoms): 19 to 333 s each on 16 vCPUs (AMD EPYC).", "relaxation of the lowest candidates by B3LYP-D4 in C-PCM water, in PySCF, 5 runs (2 to 14 atoms): 12 to 156 s each on 4 vCPUs (AMD EPYC).", "vibrations by B3LYP-D4 in C-PCM water, in PySCF, 4 runs (2 to 12 atoms): 7 to 189 s each on 4 vCPUs (AMD EPYC).", "search by a learned potential (OrbMol-v2) plus a model of solvation, 2 runs (2 to 5 atoms): 11 to 16 s each on 4 vCPUs (AMD EPYC).", "def2-TZVPD single points in PySCF, in four functionals in SMD water, and in ωB97M-V also in C-PCM and a vacuum, 13 runs (2 to 26 atoms): 11 to 942 s each on 4 vCPUs (AMD EPYC, Intel Xeon)."]}